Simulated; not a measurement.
{"formula": "Mn2GeC", "space_group": "P6_3/mmc", "property": "magnetic ground state among collinear orders", "method": {"name": "r²SCAN", "program": "dft", "known_error": "On metals of V to Ni other than oxides and halides in our tests, it told rightly whether a magnet has a net moment or is an antiferromagnet in 82 of 96, made strong magnets' net moments 14% too large on average, and gave moments to 13 of 22 that have no magnetic order. Its competing phases and elements may have used any of our builds. Put on one zero, their energies agreed within 0.13 meV per atom in nine of ten, but about one magnetic run in fifty ended in another state."}, "notes": ["The moments are spins alone, and a site's is that within a sphere whose radius is about 0.4 of its atom's shortest bond.", "Plain r²SCAN's moments in the antiferromagnetic metals that we tested were about right where the measured ones are large, but 1 to 2 μB too high where those are about 2 μB or less. Plain r²SCAN also gives moments, small or large, to many metals that have no magnetic order."], "caution": "Some of these results are doubtful; see the notes after them.", "structure": {"cell": {"a": 2.958, "c": 11.844}, "sites": [["Mn", "4f", "1/3", "2/3", 0.5872], ["Ge", "2c", "1/3", "2/3", 0.25], ["C", "2a", 0, 0, 0]], "relaxed_in": "r²SCAN", "starting_structure": "a calculated one, made by putting other elements into a structure from the Materials Project or the Crystallography Open Database and relaxing it with the learned potential PET-OMat"}, "values": {"magnetic_order": "antiferromagnetic", "kind_of_order_is_decided_in_this_method": true, "net_moment_μB_per_formula_unit": 0.0, "site_moments_μB": {"Mn": [2.1, -2.1]}, "list_of_orders": [{"order": "the ground state's order (spins opposed in all of the Mn–Mn pairs at 2.68 Å and all at 3.78 Å)", "energy_meV_per_magnetic_atom": -58}, {"order": "spins opposed in half of the Mn–Mn pairs at 2.68 Å and half at 3.78 Å", "energy_meV_per_magnetic_atom": -17.3}, {"order": "spins opposed in all of the Mn–Mn pairs at 2.68 Å and none at 3.78 Å", "energy_meV_per_magnetic_atom": -13.7}, {"order": "parallel spins", "energy_meV_per_magnetic_atom": 0}]}, "ground_state": {"method": "r²SCAN", "program": "dft", "energy_above_hull_meV_per_atom": 69}, "notes_on_the_results": {"notes": ["By their coarse meshes of k-points, the list's energies can be several meV off.", "Spins are opposed in all of the Mn–Mn pairs at 2.68 Å and in none at 2.96 Å. The spins form alternating (001) layers, 2.1 to 3.9 Å apart.", "This is the lowest state found from 15 collinear starts. The list's distances and energies, per Mn, are from rougher runs with fewer k-points, on the structure relaxed from parallel spins. With the two compared states relaxed and with the full k-points, this state lies 62 meV per Mn below parallel spins. The list leaves out further states, from +16.5 up."]}}